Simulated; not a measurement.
{"material": "Al0.75Sc0.25N with Si on 6.25% of the cation sites and compensating vacancies on 2.08% of the cation sites, as a (0001) film at +3% biaxial strain", "series": ["Al0.75Sc0.25N with 3 X on cation sites and 1 cation vacancy, in a cell of 48 formula units, as a film at +3% strain: the element X changes", "Al0.75Sc0.25N with 3 Si on cation sites and 1 cation vacancy, in a cell of 48 formula units, as a film: the strain changes"], "method": "Plane-wave PAW DFT in our DFT code, with static nuclei, in a neutral periodic cell of 48 formula units, Al32Sc12Si3N48. Structures were searched with the learned potential PET-MAD, which also proposed the steps, and relaxed on r²SCAN+rVV10's forces at the k-point (¼, ¼, ¼). Values in r²SCAN, PBEsol and LDA are each relaxed again in that functional, on its own lattice, and HSE06's are single points on the r²SCAN+rVV10 structures. Energies, gaps and charges are taken on four k-points that include Γ, after a search for lower electronic states, which also tries spin in the main method, and in the others if the gap is narrow. A gap is between the last filled and the first empty level there, a defect's included. The smooth cutoff is centred at 570 eV, or 510 eV in HSE06. The film is a bulk cell with no surfaces, whose plane is held at this strain from the same composition's stress-free wurtzite phase (positive is tensile). Its height is free. The cations are in one fixed quasi-random arrangement. Coordinations are Hoppe's effective ones, with their weighted bond lengths. The dopants' and vacancies' sites aren't searched again in the reversed state, so it can differ in energy. Uniform reversal is a climbing elastic band on which the columns of atoms along c are held in step. The atoms are otherwise free. A barrier is its top over the starting state. That top wasn't tested for a second unstable direction, so a lower way may lie beside it. The polarisation is half the charge that a reversal moves along c, by Berry phases. Those phases, and the images' and the reversed state's energies, are at (¼, ¼, ¼). The steepest slope is the field along c at which the band's own path would run downhill throughout. Nothing is relaxed in a field, so it only estimates the intrinsic coercive field. Real films switch by nuclei and moving walls, at lower fields. The free path holds no atoms, and its barrier depends on the cell's size. It was searched with PET-MAD, on which its way between the saddles rests. The other methods have only the saddle that is highest in the main one.", "known_errors": ["The checks against measurements give mean differences, for r²SCAN+rVV10 unless another method is named. Our marks were set beforehand. A value's is in brackets, and changes between compositions or stresses have to be within 50% of their size, with 80% going the right way.", "The polarisation, against the remanent one of AlScN, AlBN, AlYN, AlGdN, GaScN and ZnMgO films: 7% off on 15 values (mark 10%); the changes are 37% off; 6 of 6 go the right way. This met our marks.", "The steepest slope of a uniform reversal's energy against its polarisation, in stress-free cells, against alloy films' coercive fields: 4.0 times as large on 9 values (mark 50%). This missed our marks. In clamped AlScN it's 6 times. Films switch by nuclei and moving walls.", "That slope's relative changes, against those of coercive fields: the changes are 39% off; 12 of 14 go the right way. This met our marks.", "Barriers have no measured values. Other dopants weren't checked, nor the effects of vacancies.", "VASP's r²SCAN+rVV10 differs by 1% on 6 barriers (of 228 meV per formula unit on average).", "In undoped crystals, on 24 barriers (of 409 meV per formula unit on average), the differences from the RPA are 3% for r²SCAN+rVV10, 4% for r²SCAN, 8% for PBEsol, 4% for LDA and 2% for HSE06.", "The free path is searched twice, the second time harder, and the lower sound one is kept. ", "Our DFT code warns that the Berry phases' mesh is coarse, but 2×2×4 k-points changed 7 polarisations by 0.2% at most.", "Another quasi-random arrangement of the dopants changed 12 uniform barriers by 4% on average, and 19 meV per formula unit at most."], "starting_state": {"r²SCAN+rVV10": {"a_A": 3.309, "c_A": 4.825, "c_over_a": 1.458, "mean_u": 0.4079, "least_and_most_buckling_of_a_column_A": [0.01, 0.61], "volume_per_cation_site_A3": 22.87, "by_element": {"Al": {"coordination": 3.9, "bond_A": 1.919, "bader_charge_e": 2.49}, "Sc": {"coordination": 4.2, "bond_A": 2.11, "bader_charge_e": 1.91}, "Si": {"coordination": 3.8, "bond_A": 1.785, "bader_charge_e": 3.11}, "N": {"coordination": 3.6, "bond_A": 1.935, "bader_charge_e": -2.33}}, "mean_stress_in_the_plane_GPa": 9.1}, "gap_eV": {"r²SCAN+rVV10": 3.0, "HSE06": 3.89}}, "uniform_reversal": {"by the layered hexagonal structure": {"motion": "Each buckled layer flattens, and buckles the other way.", "barrier_meV_per_formula_unit": {"r²SCAN+rVV10": 121.0, "r²SCAN": 131.1, "PBEsol": 86.7, "LDA": 79.4, "HSE06": 121.7}, "polarisation_uC_per_cm2": {"r²SCAN+rVV10": 98.3, "r²SCAN": 99.5, "PBEsol": 94.8, "LDA": 94.3}, "steepest_slope_as_a_field_there_and_back_MV_per_cm": {"r²SCAN+rVV10": [14.6, 15.1], "r²SCAN": [15.4, 16.0], "PBEsol": [11.2, 11.3], "LDA": [10.5, 10.6]}, "reversed_state's_energy_meV_per_formula_unit": {"r²SCAN+rVV10": 1.4, "r²SCAN": 1.4, "PBEsol": 1.2, "LDA": 1.2}, "r²SCAN+rVV10": {"anions'_mean_travel_against_the_cations_A": 0.901, "effective_charge_of_an_anion_over_that_travel_e": -3.12, "images": {"charge_switched_uC_per_cm2": [0.0, 7.0, 16.1, 28.5, 45.4, 68.3, 98.4, 129.7, 153.5, 169.2, 180.9, 190.0, 196.7], "energy_meV_per_formula_unit": [0.0, 5.6, 22.2, 47.9, 78.4, 106.9, 120.6, 106.5, 77.9, 50.0, 25.1, 7.6, 1.4], "largest_force_left_eV_per_A": 0.04}}, "top": {"r²SCAN+rVV10": {"a_A": 3.309, "c_A": 4.344, "c_over_a": 1.313, "mean_u": 0.5008, "least_and_most_buckling_of_a_column_A": [-0.03, 0.03], "volume_per_cation_site_A3": 20.59, "by_element": {"Al": {"coordination": 4.1, "bond_A": 1.921, "bader_charge_e": 2.52}, "Sc": {"coordination": 4.7, "bond_A": 2.076, "bader_charge_e": 1.87}, "Si": {"coordination": 3.5, "bond_A": 1.76, "bader_charge_e": 3.14}, "N": {"coordination": 4.0, "bond_A": 1.936, "bader_charge_e": -2.34}}, "mean_stress_in_the_plane_GPa": -9.1}, "gap_eV": {"r²SCAN+rVV10": 2.23, "HSE06": 3.08}}}}, "lowest_free_path_found": {"search": "PET-MAD relaxed 10 paths, towards 1 reversed state. The one that was kept, by its r²SCAN+rVV10 top, began as the route by the layered hexagonal structure, taken by single columns. It has 15 high summits in PET-MAD, of which r²SCAN+rVV10 refined 1.", "barrier_meV_per_formula_unit": {"r²SCAN+rVV10": 49.0, "r²SCAN": 49.1, "PBEsol": 43.6, "LDA": 43.4, "HSE06": 47.8}, "r²SCAN+rVV10": {"barrier_eV_per_cell": 2.35, "barrier_over_the_lowest_uniform_one": 0.4, "columns_at_the_top": {"under a fifth of the way": 16, "on their way": 1, "over four fifths of the way": 7}}, "top": {"r²SCAN+rVV10": {"a_A": 3.309, "c_A": 4.778, "c_over_a": 1.444, "mean_u": 0.4733, "least_and_most_buckling_of_a_column_A": [-0.5, 0.59], "volume_per_cation_site_A3": 22.65, "by_element": {"Al": {"coordination": 3.9, "bond_A": 1.912, "bader_charge_e": 2.5}, "Sc": {"coordination": 4.2, "bond_A": 2.108, "bader_charge_e": 1.9}, "Si": {"coordination": 3.8, "bond_A": 1.774, "bader_charge_e": 3.13}, "N": {"coordination": 3.6, "bond_A": 1.928, "bader_charge_e": -2.33}}, "mean_stress_in_the_plane_GPa": 6.1}, "gap_eV": {"r²SCAN+rVV10": 2.95, "HSE06": 3.83}}}, "changes": {"from": "Al0.75Sc0.25N with Si on 6.25% of the cation sites and compensating vacancies on 2.08% of the cation sites, as a (0001) film at 0% biaxial strain", "the barrier to uniform reversal by the layered hexagonal structure, in meV per formula unit": {"r²SCAN+rVV10": -164.3, "r²SCAN": -162.9, "PBEsol": -158.0, "LDA": -162.9, "HSE06": -163.2, "methods_agree_on_the_sign": "yes"}, "the barrier on the lowest free path found, in meV per formula unit": {"r²SCAN+rVV10": -22.2, "r²SCAN": -20.4, "PBEsol": -23.7, "LDA": -25.9, "HSE06": -20.9, "methods_agree_on_the_sign": "yes"}, "the polarisation that reverses by the layered hexagonal structure, in μC/cm²": {"r²SCAN+rVV10": -18.3, "r²SCAN": -17.4, "PBEsol": -20.6, "LDA": -22.2, "methods_agree_on_the_sign": "yes"}}, "r²SCAN+rVV10_structure_at_the_top_by_the_layered_hexagonal_structure": {"cell_A": [[9.926, 0.0, 0.0], [0.0, 11.462, 0.0], [0.0, 0.0, 8.689]], "fractional_positions": {"Al": "0.9955 0.0051 0.9732; 0.1548 0.2536 0.9773; 0.9974 0.1635 0.2280; 0.1617 0.4169 0.2211; 0.9953 0.0018 0.4801; 0.1551 0.2516 0.4764; 0.9928 0.1704 0.7255; 0.1575 0.4153 0.7275; 0.9944 0.4990 0.9726; 0.1580 0.9191 0.2299; 0.9973 0.5002 0.4775; 0.1605 0.7510 0.4808; 0.9935 0.6631 0.7203; 0.1589 0.9187 0.7234; 0.3257 0.1697 0.2313; 0.5050 0.2495 0.4616; 0.3357 0.4977 0.9870; 0.5064 0.7440 0.9705; 0.5037 0.9206 0.2297; 0.5064 0.7504 0.4796; 0.5075 0.9136 0.7240; 0.8321 0.2523 0.9790; 0.6691 0.1572 0.2347; 0.6741 0.9977 0.4801; 0.8318 0.2475 0.4740; 0.6700 0.1672 0.7232; 0.8352 0.7466 0.9647; 0.8423 0.9158 0.2309; 0.6639 0.4954 0.4411; 0.8361 0.7500 0.4860; 0.6766 0.6618 0.7205; 0.8375 0.9157 0.7225", "Sc": "0.1575 0.7508 0.9704; 0.3328 0.0005 0.9792; 0.5031 0.2653 0.0100; 0.3333 0.9984 0.4770; 0.3303 0.1739 0.7280; 0.5133 0.4184 0.7233; 0.3326 0.6680 0.2240; 0.3380 0.4867 0.4544; 0.3340 0.6644 0.7225; 0.6746 0.9979 0.9755; 0.8419 0.4119 0.2310; 0.6745 0.6750 0.2299", "Si": "0.0011 0.6698 0.2309; 0.8331 0.4186 0.7192; 0.6667 0.5024 0.0058", "N": "0.9988 0.0031 0.2284; 0.1545 0.2513 0.2265; 0.9943 0.1648 0.4808; 0.1487 0.4118 0.4732; 0.9963 0.0051 0.7256; 0.1469 0.2564 0.7279; 0.9920 0.1688 0.9735; 0.1561 0.4181 0.9768; 0.0078 0.5191 0.2271; 0.1451 0.7535 0.2316; 0.9980 0.6633 0.4778; 0.1509 0.9128 0.4770; 0.9880 0.4957 0.7245; 0.1493 0.7536 0.7209; 0.9859 0.6568 0.9750; 0.1523 0.9243 0.9766; 0.3291 0.9968 0.2289; 0.5018 0.2228 0.2397; 0.3249 0.1799 0.4728; 0.5179 0.4097 0.4840; 0.3332 0.9876 0.7256; 0.5115 0.2438 0.7241; 0.3195 0.1791 0.9852; 0.5146 0.4417 0.9679; 0.3207 0.4940 0.2162; 0.5034 0.7626 0.2273; 0.3331 0.6773 0.4754; 0.5151 0.9126 0.4809; 0.3200 0.4895 0.7326; 0.5191 0.7489 0.7241; 0.3412 0.6653 0.9742; 0.5046 0.9038 0.9734; 0.6748 0.9931 0.2340; 0.8324 0.2360 0.2304; 0.6725 0.1621 0.4827; 0.8335 0.4157 0.4787; 0.6743 0.9996 0.7219; 0.8324 0.2642 0.7245; 0.6765 0.1726 0.9757; 0.8254 0.4199 0.9715; 0.6734 0.5012 0.2168; 0.8583 0.7534 0.2300; 0.6720 0.6625 0.4772; 0.8369 0.9133 0.4790; 0.6964 0.5040 0.7307; 0.8353 0.7504 0.7221; 0.6736 0.6581 0.9723; 0.8482 0.9058 0.9750"}}, "run_times": ["one route's r²SCAN+rVV10 relaxations and elastic bands in our DFT code, with starts and steps from PET-MAD (95 atoms): 510 s on 8 vCPUs (AMD EPYC 9755).", "a search for paths with PET-MAD, and its r²SCAN+rVV10 saddles in our DFT code, 2 runs (95 atoms): 2,058 to 4,725 s each on 16 vCPUs (Intel Xeon 6975P-C).", "r²SCAN+rVV10 single points in our DFT code, with a search for lower electronic states and Bader charges (95 atoms): 548 s on 8 vCPUs (AMD EPYC 9755).", "the phases, bands and saddle relaxed again in r²SCAN, in our DFT code, with steps from PET-MAD (95 atoms): 679 s on 8 vCPUs (AMD EPYC 9755).", "r²SCAN single points in our DFT code, with a search for lower electronic states (95 atoms): 215 s on 8 vCPUs (AMD EPYC 9755).", "the phases, bands and saddle relaxed again in PBEsol, in our DFT code, with steps from PET-MAD (95 atoms): 361 s on 8 vCPUs (AMD EPYC 9755).", "PBEsol single points in our DFT code, with a search for lower electronic states (95 atoms): 52 s on 8 vCPUs (AMD EPYC 9755).", "the phases, bands and saddle relaxed again in LDA, in our DFT code, with steps from PET-MAD (95 atoms): 344 s on 8 vCPUs (AMD EPYC 9755).", "LDA single points in our DFT code, with a search for lower electronic states (95 atoms): 53 s on 8 vCPUs (AMD EPYC 9755).", "HSE06 single points in our DFT code, with a search for lower electronic states (95 atoms): 26 s on one H100.", "r²SCAN+rVV10 single points in our DFT code, with a search for lower electronic states and Berry phases (95 atoms): 372 s on 8 vCPUs (AMD EPYC 9755).", "r²SCAN single points in our DFT code, with a search for lower electronic states and Berry phases (95 atoms): 503 s on 8 vCPUs (AMD EPYC 9755).", "PBEsol single points in our DFT code, with a search for lower electronic states and Berry phases (95 atoms): 90 s on 8 vCPUs (AMD EPYC 9755).", "LDA single points in our DFT code, with a search for lower electronic states and Berry phases (95 atoms): 92 s on 8 vCPUs (AMD EPYC 9755)."]}